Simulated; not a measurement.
{"formula": "Ca2ScTaN4", "space_group": "P2/m", "property": "infrared spectrum", "method": {"name": "r²SCAN, from the harmonic vibrations at Γ and the Born charges", "program": "dft", "known_error": "In our tests of r²SCAN on 200 measured infrared and Raman lines of 41 crystals, half of the frequencies were within 1.6% and nine in ten within 7%, soft ones worst, but no intensity was compared with a measurement."}, "notes": ["By symmetry, the optical modes are 4Ag + 2Bg, seen in Raman spectra alone; and 5Au + 10Bu, seen in infrared spectra alone.", "Only a few kinds of bond are examined in naming a mode's motion, so it may also stretch others.", "The lines are at their harmonic, transverse frequencies, and a negative one is imaginary. Stability away from Γ wasn't calculated. Intensities are areas, averaged over directions and for a mole of the formula as it's written. A relative one has the largest as 100, and is null where symmetry forbids the line. Brackets give the direction of the field that is absorbed. Only the main shares of the kinetic energy are given.", "The values leave out spin–orbit coupling."], "caution": "Some of these results are doubtful; see the notes after them.", "values": {"infrared_active_lines": 15, "strongest_line_cm-1": null}, "structure": {"cell": {"a": 5.597, "b": 3.223, "c": 5.823, "beta": 108.54}, "sites": [["Ca", "1a", 0, 0, 0], ["Ca", "1e", 0.5, 0.5, 0], ["Sc", "1f", 0, 0.5, 0.5], ["Ta", "1g", 0.5, 0, 0.5], ["N", "2m", 0.2542, 0, 0.7099], ["N", "2n", 0.2752, 0.5, 0.2894]], "relaxed_in": "r²SCAN", "starting_structure": "a calculated one from the Alexandria database"}, "ground_state": {"method": "r²SCAN", "program": "dft", "energy_above_hull_meV_per_atom": 24, "magnetic_order": "none"}, "notes_on_the_results": {"notes": ["In r²SCAN the least direct gap is only 0.27 eV, under our limit of 0.3 eV, below which the response to a field may not be converged. So the spectrum's numbers are only as calculated, and the instability is unsure too. None but the number of lines counts as a value.", "The second strongest line, at 277 cm⁻¹, is 100% as strong as the strongest, so a small error could make them change places.", "The Born charges, as means over directions and each element's atoms, are 2.72 for Ca, 3.69 for Sc, 7.07 for Ta and −4.05 for N. A line's dipole needn't follow from the mean Born charges, since their principal values run from 1.74 to 3.67 for Ca, from 1.97 to 5.17 for Sc, from 4.37 to 9.13 for Ta and from −5.34 to −3.14 for N.", "An imaginary frequency means that in r²SCAN the crystal would distort along that vibration. Moving the atoms along the vibration at 171i cm⁻¹ would lower the space group to P2.", "The remaining notes are on the crystal's structure and ground state.", "In r²SCAN, a gap as narrow as this crystal's is often half the real one, or less."]}, "run_times": {"this_property": ["r²SCAN DFPT Γ-point phonons, permittivity and Born charges with their ground state (8 atoms, 384 k-points, further k-points of its own for the field's response): 99 s on 16 vCPUs (AMD EPYC)."]}}